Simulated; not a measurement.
{"material": "amorphous Nb₀.₆P₀.₄O₂.₅ on 4H-SiC", "family": "amorphous insulators on GaN and silicon carbide", "design": {"channel": "4H-SiC", "host": "Nb", "guest": "P", "share": 0.4, "nitrogen": 0}, "what": "one cell of amorphous Nb₀.₆P₀.₄O₂.₅", "formula": "Nb18O75P12", "method": "Quenched from the melt with the learned potential PET-MAD, which also gave the vibrations, and relaxed with its cell in r²SCAN (our DFT code). The gap with vibrations is from one snapshot, so its difference from the gap at rest is noisy. A gap is at Γ. It passes over one filled level for every 20 anions, and up to as many empty ones that are spread over fewer than ten atoms. The number of empty levels that are passed over is 2 in r²SCAN, 1 in HSE06, and in dielectric-dependent PBE0 2 at rest and 1 in the snapshot. So those four gaps may not all end on the same level. With 1 empty level passed over in each, and the same filled ones, the gaps would be 3.45, 4.55, 6.02 and 5.62 eV. Our DFT code is version 0.2.0, and VASP is version 6.6.1, in our patched build r10. PET-MAD gives forces in two ways, as the gradient of its energy and by a quicker direct prediction, which needn't agree with it. This cell was quenched with the gradient, and the glasses in the method's own check against measurements with the direct forces. The optical permittivity is from r²SCAN in VASP.", "check_against_measurements": {"summary": "Barriers for holes were compared with 18 photoemission values from three groups, mostly of simple oxides on GaN. A change of insulator within one group's values was 0.63 eV off, against 1.03 eV for predicting no change, but among the metal oxides alone it was hardly better than predicting no change. Barriers for electrons failed the same check (1.6 eV off, no better than no change), and oxynitrides, the interface's own dipole and the other properties are unchecked.", "properties": {"barrier for holes": {"bar": "missed, with an error in a change of 0.63 eV, where 0.5 was allowed and predicting no change gives 1.03", "least_change_taken_as_resolved": "0.65 eV"}}, "failed": {"barrier for electrons": "an error in a change of 1.63 eV, against a bar of 0.50 and 1.60 for predicting no change"}}, "known_limit": "Against 12 measured cases on GaN and SiC, ten of this method's conduction edges were within about 0.8 eV, as often high as low. MgO's was about 3 eV too low, and that of an oxide of Al and Ti 1.5 eV too high. So a change in the barrier for electrons between insulators was no better than predicting none.", "caveats": ["By our own rule, a cell is partly crystallised if its cations' strongest Bragg peak is over half a perfect crystal's. Glassy ones have 0.15 to 0.4 of it, and some lie between.", "The hybrid's gaps of these glasses can miss those of real films by about 2 eV either way. Silica's is 9.9 eV against a measured 8.9 (Afanas'ev and Stesmans, 2000), and MgO's barriers on GaN are 2.3 eV for holes and 0.1 for electrons, against a measured 1.2 and 2.8 (Supardan and colleagues, 2019)."], "quench_ps": 13.8, "partly_crystallised": false, "density_g_cm3": 3.056, "optical_permittivity_zz": 3.082, "gap_ev": {"r2scan": 3.514, "hse06": 4.55, "dielectric_dependent_pbe0": 6.108, "dielectric_dependent_pbe0_with_vibrations": 5.623}, "cations": {"Nb": {"anions_around": 5.389, "median_bond_angstrom": 1.976}, "P": {"anions_around": 4.0, "median_bond_angstrom": 1.541}}, "largest_force_left_ev_angstrom": 0.055, "structure_from_learned_potential": {"lattice_angstrom": [[12.223, 0.0, 0.0], [0.0, 12.223, 0.0], [0.0, 0.0, 12.223]], "sites_fractional": [["O", 0.9701, 0.622, 0.4628], ["O", 0.2668, 0.55, 0.3958], ["O", 0.6139, 0.5213, 0.6736], ["O", 0.7011, 0.2232, 0.107], ["O", 0.1647, 0.8117, 0.9299], ["O", 0.2797, 0.9679, 0.8228], ["O", 0.5698, 0.2826, 0.6818], ["O", 0.7187, 0.679, 0.511], ["P", 0.6102, 0.4636, 0.047], ["O", 0.4025, 0.1352, 0.6905], ["P", 0.9961, 0.0843, 0.7284], ["O", 0.19, 0.7133, 0.5422], ["O", 0.9066, 0.4423, 0.215], ["P", 0.8586, 0.3939, 0.7076], ["O", 0.6888, 0.9868, 0.4109], ["O", 0.7877, 0.0651, 0.2444], ["Nb", 0.4345, 0.8113, 0.3219], ["O", 0.3742, 0.8458, 0.169], ["O", 0.8443, 0.0637, 0.0004], ["O", 0.58, 0.7998, 0.3508], ["Nb", 0.8175, 0.57, 0.1638], ["Nb", 0.5391, 0.1442, 0.6298], ["Nb", 0.1276, 0.6132, 0.4545], ["O", 0.5773, 0.5842, 0.0526], ["O", 0.3043, 0.4759, 0.9557], ["O", 0.4279, 0.457, 0.7913], ["Nb", 0.3024, 0.7884, 0.8541], ["O", 0.1198, 0.3558, 0.9442], ["O", 0.4497, 0.9899, 0.3328], ["O", 0.6029, 0.1308, 0.3023], ["Nb", 0.1111, 0.3173, 0.7907], ["O", 0.6274, 0.6888, 0.8523], ["O", 0.1066, 0.5645, 0.0495], ["O", 0.0105, 0.3095, 0.4603], ["O", 0.7245, 0.4509, 0.0961], ["O", 0.1073, 0.815, 0.1175], ["Nb", 0.2952, 0.8213, 0.6132], ["O", 0.9681, 0.8542, 0.9721], ["O", 0.9229, 0.2392, 0.2444], ["Nb", 0.8301, 0.5682, 0.5097], ["O", 0.4547, 0.1857, 0.0916], ["O", 0.7911, 0.4587, 0.4329], ["O", 0.1114, 0.9981, 0.015], ["O", 0.0067, 0.1868, 0.7997], ["P", 0.3311, 0.5488, 0.2878], ["Nb", 0.4257, 0.293, 0.1755], ["Nb", 0.2602, 0.0718, 0.7276], ["O", 0.2882, 0.3309, 0.1226], ["O", 0.5031, 0.1268, 0.4793], ["O", 0.7667, 0.1779, 0.4164], ["P", 0.4855, 0.1052, 0.3547], ["O", 0.4003, 0.8016, 0.7225], ["Nb", 0.7125, 0.8214, 0.4486], ["P", 0.1245, 0.3433, 0.5103], ["O", 0.9813, 0.0903, 0.4321], ["O", 0.1155, 0.4709, 0.5234], ["O", 0.9139, 0.2967, 0.0613], ["O", 0.743, 0.8557, 0.9705], ["O", 0.7193, 0.8896, 0.6021], ["O", 0.8572, 0.3081, 0.6197], ["O", 0.1988, 0.798, 0.7287], ["O", 0.9168, 0.1032, 0.6341], ["P", 0.7184, 0.086, 0.3454], ["Nb", 0.1024, 0.6683, 0.1667], ["O", 0.3688, 0.8097, 0.4543], ["O", 0.2191, 0.2048, 0.8009], ["O", 0.7552, 0.3845, 0.7788], ["O", 0.5603, 0.9921, 0.6974], ["O", 0.9575, 0.9877, 0.7974], ["O", 0.3979, 0.6601, 0.2856], ["Nb", 0.6552, 0.7165, 0.9862], ["O", 0.6055, 0.4252, 0.9281], ["O", 0.2449, 0.5562, 0.1918], ["O", 0.7892, 0.6497, 0.0329], ["O", 0.9646, 0.3944, 0.7764], ["O", 0.2231, 0.4412, 0.7724], ["O", 0.2203, 0.3025, 0.4519], ["O", 0.7466, 0.9713, 0.7867], ["P", 0.0906, 0.881, 0.0064], ["O", 0.1156, 0.3038, 0.6325], ["O", 0.4158, 0.1978, 0.3122], ["Nb", 0.8494, 0.9428, 0.9136], ["O", 0.3067, 0.6254, 0.8163], ["P", 0.413, 0.8094, 0.0538], ["O", 0.2845, 0.9694, 0.597], ["O", 0.531, 0.3951, 0.1146], ["O", 0.9576, 0.6527, 0.1849], ["O", 0.8573, 0.5114, 0.6545], ["O", 0.0824, 0.36, 0.1657], ["P", 0.3176, 0.5009, 0.832], ["Nb", 0.8272, 0.1692, 0.1199], ["P", 0.9601, 0.3376, 0.1735], ["Nb", 0.9098, 0.1912, 0.4951], ["O", 0.1289, 0.689, 0.3179], ["Nb", 0.5923, 0.4201, 0.7654], ["O", 0.7401, 0.626, 0.2665], ["O", 0.6997, 0.0984, 0.6263], ["O", 0.8336, 0.8222, 0.3817], ["O", 0.3924, 0.889, 0.9578], ["O", 0.1077, 0.0556, 0.6783], ["Nb", 0.1876, 0.4296, 0.0574], ["O", 0.4019, 0.4506, 0.2779], ["P", 0.6865, 0.9825, 0.6785], ["O", 0.5377, 0.795, 0.0675], ["O", 0.3507, 0.7099, 0.0075]]}, "structure_after_r2scan": {"lattice_angstrom": [[12.118, -0.052, -0.331], [-0.052, 11.727, -0.346], [-0.331, -0.346, 12.424]], "sites_fractional": [["O", 0.9855, 0.5918, 0.4308], ["O", 0.2652, 0.5182, 0.3811], ["O", 0.5563, 0.5345, 0.6445], ["O", 0.6909, 0.216, 0.1319], ["O", 0.1665, 0.838, 0.9292], ["O", 0.3007, 0.9908, 0.8231], ["O", 0.5667, 0.3062, 0.7008], ["O", 0.6886, 0.6528, 0.504], ["P", 0.6114, 0.4542, 0.0421], ["O", 0.3834, 0.1661, 0.672], ["P", 0.9874, 0.0783, 0.7255], ["O", 0.1983, 0.7077, 0.5413], ["O", 0.9232, 0.448, 0.2081], ["P", 0.853, 0.4269, 0.682], ["O", 0.7261, 0.9626, 0.414], ["O", 0.7953, 0.0515, 0.249], ["Nb", 0.4425, 0.8063, 0.3384], ["O", 0.4053, 0.8341, 0.1737], ["O", 0.8209, 0.0446, 0.0084], ["O", 0.5878, 0.7919, 0.362], ["Nb", 0.8252, 0.5754, 0.1811], ["Nb", 0.5265, 0.1721, 0.6333], ["Nb", 0.1392, 0.5972, 0.4482], ["O", 0.5716, 0.5801, 0.0456], ["O", 0.2883, 0.4879, 0.9549], ["O", 0.4213, 0.4751, 0.8071], ["Nb", 0.3046, 0.8103, 0.8566], ["O", 0.1016, 0.3621, 0.9368], ["O", 0.4471, 0.985, 0.3522], ["O", 0.6129, 0.1038, 0.3141], ["Nb", 0.093, 0.3276, 0.7871], ["O", 0.6208, 0.6249, 0.8469], ["O", 0.0914, 0.5611, 0.0583], ["O", 0.0241, 0.3158, 0.4421], ["O", 0.7187, 0.4579, 0.1166], ["O", 0.12, 0.8225, 0.115], ["Nb", 0.3038, 0.8194, 0.6188], ["O", 0.9699, 0.861, 0.9732], ["O", 0.9308, 0.2376, 0.2425], ["Nb", 0.8295, 0.5715, 0.4668], ["O", 0.4555, 0.1576, 0.07], ["O", 0.7954, 0.4375, 0.4157], ["O", 0.1044, 0.0193, 0.0371], ["O", 0.9959, 0.189, 0.7982], ["P", 0.3355, 0.5317, 0.2828], ["Nb", 0.4308, 0.2729, 0.1534], ["Nb", 0.2579, 0.0836, 0.7234], ["O", 0.2902, 0.3151, 0.0973], ["O", 0.505, 0.1551, 0.476], ["O", 0.7817, 0.1709, 0.4223], ["P", 0.4927, 0.1053, 0.359], ["O", 0.4075, 0.8057, 0.7388], ["Nb", 0.7132, 0.8054, 0.4855], ["P", 0.1316, 0.333, 0.5181], ["O", 0.9952, 0.086, 0.4392], ["O", 0.142, 0.4656, 0.5385], ["O", 0.9014, 0.2853, 0.0621], ["O", 0.7491, 0.8174, 0.9124], ["O", 0.676, 0.8858, 0.6238], ["O", 0.8445, 0.3208, 0.6086], ["O", 0.2028, 0.8129, 0.7271], ["O", 0.9104, 0.0985, 0.6286], ["P", 0.7347, 0.0684, 0.3533], ["Nb", 0.1048, 0.676, 0.1699], ["O", 0.3877, 0.8027, 0.4716], ["O", 0.2088, 0.2165, 0.797], ["O", 0.7509, 0.446, 0.7487], ["O", 0.5389, 0.0228, 0.7136], ["O", 0.9458, 0.9802, 0.7905], ["O", 0.3995, 0.6476, 0.2976], ["Nb", 0.6519, 0.7023, 0.9746], ["O", 0.6263, 0.4101, 0.9285], ["O", 0.2515, 0.5465, 0.1828], ["O", 0.7749, 0.6627, 0.0612], ["O", 0.9584, 0.4216, 0.7594], ["O", 0.2127, 0.4417, 0.7704], ["O", 0.2327, 0.2754, 0.4874], ["O", 0.7331, 0.9997, 0.7939], ["P", 0.0927, 0.8964, 0.0128], ["O", 0.0811, 0.2839, 0.6222], ["O", 0.4304, 0.188, 0.2909], ["Nb", 0.8456, 0.936, 0.9016], ["O", 0.2845, 0.6375, 0.8161], ["P", 0.4269, 0.8206, 0.054], ["O", 0.2861, 0.9693, 0.5966], ["O", 0.5268, 0.3845, 0.0978], ["O", 0.957, 0.6754, 0.1883], ["O", 0.8666, 0.5362, 0.6174], ["O", 0.0884, 0.3464, 0.1561], ["P", 0.3062, 0.5125, 0.835], ["Nb", 0.8178, 0.1575, 0.1298], ["P", 0.9655, 0.3302, 0.1675], ["Nb", 0.9293, 0.1975, 0.4997], ["O", 0.1457, 0.6852, 0.317], ["Nb", 0.5872, 0.4718, 0.7616], ["O", 0.7736, 0.6278, 0.3043], ["O", 0.6814, 0.1032, 0.6228], ["O", 0.8536, 0.7817, 0.4767], ["O", 0.3868, 0.915, 0.9816], ["O", 0.101, 0.0421, 0.6879], ["Nb", 0.188, 0.4268, 0.0549], ["O", 0.4087, 0.4322, 0.2666], ["P", 0.6616, 0.9994, 0.6903], ["O", 0.5555, 0.8107, 0.0454], ["O", 0.3693, 0.7179, 0.9909]]}, "run_times": ["r²SCAN and HSE06 on the channel's crystal in our DFT code (8 atoms): 8 s on 16 vCPUs (Intel Xeon).", "melt and quench of the insulator on the channel with PET-MAD, 10 runs (278 atoms): 861 to 1,736 s each on 16 vCPUs (AMD EPYC, Intel Xeon).", "r²SCAN relaxation of the stack in our DFT code, 10 runs (374 atoms): 336 to 1,596 s each on 16 vCPUs (AMD EPYC, Intel Xeon).", "melt, quench and vibrations of the glass with PET-MAD, on its energy's gradient, 6 runs (105 atoms): 3,586 to 3,912 s each on 4 vCPUs (AMD EPYC).", "r²SCAN relaxation of the glass in our DFT code, 6 runs (105 atoms): 313 to 820 s each on 16 vCPUs (AMD EPYC, Intel Xeon).", "levels of the glass in our DFT code, once with HSE06 and twice with dielectric-dependent PBE0, 6 runs (105 atoms): 269 to 720 s each on 16 vCPUs (AMD EPYC, Intel Xeon)."]}